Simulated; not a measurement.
{"formula": "Mg2Cu3Si", "space_group": "P6_3/mmc", "property": "electric field gradients and quadrupole couplings", "method": {"name": "r²SCAN", "program": "dft", "known_error": "In our tests on 74 crystals, 83 quadrupole couplings of various elements lay typically 10% from the measured ones, and within 25% four times in five, though small ones can be far off."}, "notes": ["The gradients are for atoms at rest. Vzz is the tensor's principal value of largest size. A coupling is the size of eQVzz/h, for the isotope's tabulated quadrupole moment Q (Stone, IAEA, INDC(NDS)-0833, 2021)."], "caution": "Some of these results are doubtful; see the notes after them.", "values": {"sites": {"Mg": {"Vzz_1e21_V_per_m2": -0.73, "asymmetry": 0.0, "isotope": "25Mg", "quadrupole_coupling_size_MHz": 3.53, "highest_NQR_line_MHz": 1.06}, "Cu": {"Vzz_1e21_V_per_m2": -3.52, "asymmetry": 0.19, "Vzz_axis": "at right angles to c", "isotope": "63Cu", "quadrupole_coupling_size_MHz": 18.7, "highest_NQR_line_MHz": 9.41}, "Si": {"Vzz_1e21_V_per_m2": -2.0, "asymmetry": 0.0}}}, "structure": {"cell": {"a": 4.977, "c": 7.821}, "sites": [["Mg", "4f", "1/3", "2/3", 0.0607], ["Cu", "6h", 0.8316, 0.6632, 0.25], ["Si", "2a", 0, 0, 0]], "relaxed_in": "r²SCAN", "starting_structure": "a calculated one from the Materials Project"}, "ground_state": {"method": "r²SCAN", "program": "dft", "energy_above_hull_meV_per_atom": 0, "magnetic_order": "none"}, "notes_on_the_results": {"notes": ["By Löwdin's projections, Cu's d orbitals hold 9.78 electrons, and dxy + dx²−y² − (dxz + dyz)/2 − dz² is +0.01, with z along the axis of Vzz. These counts move charge from anions to cations, so they compare only between sites with like neighbours, and to about 0.03 electron. A positive imbalance makes Vzz more positive, but uneven p orbitals, which aren't counted, often outweigh it.", "At Mg and Si, a coarser mesh of k-points may change the gradient by up to a quarter, or by 0.04 × 10²¹ V/m² where it is small."]}, "run_times": {"this_property": ["r²SCAN single point with electric field gradients (12 atoms, 1,352 k-points): 8 s on 16 vCPUs (AMD EPYC).", "r²SCAN single point with electric field gradients (12 atoms, 700 k-points): 15 s on 4 vCPUs (AMD EPYC).", "r²SCAN single point (12 atoms, 700 k-points): 17 s on 4 vCPUs (AMD EPYC).", "Together these used 4.3 vCPU-minutes."]}}